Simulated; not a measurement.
{"formula": "CuMnVO4", "space_group": "Cmcm", "property": "band gap", "method": {"name": "HSE06, without phonons or spin–orbit coupling", "program": "dft", "known_error": "In our tests on 44 magnetic insulators of 3d metals, HSE06 missed the measured gap, mostly an edge of absorption, by 0.7 eV on average, and was usually too wide."}, "notes": ["Whether the gap is direct is judged in the zone of the magnetic cell, which is twice as large as the crystal's primitive cell and folds its bands.", "The remaining notes are on the crystal's structure and ground state.", "r²SCAN binds monovalent Cu in oxides too weakly against divalent Cu and the metal, by about 0.1 eV for each Cu atom in our test against measurement. So it makes Cu₂O unstable against CuO and Cu, though the real one is stable.", "r²SCAN+U can choose the wrong magnetic order, or give one to a crystal that really has none."], "values": {"band_gap_eV": 2.42, "gap_type": "indirect", "least_direct_gap_eV": 2.52, "sizes_of_the_largest_moments_within_atomic_spheres_μB": {"Mn": 4.24}}, "structure": {"cell": {"a": 5.823, "b": 8.725, "c": 6.372}, "sites": [["Cu", "4c", 0, 0.3203, 0.25], ["Mn", "4a", 0, 0, 0], ["V", "4c", 0, 0.6394, 0.25], ["O", "8f", 0, 0.247, 0.5316], ["O", "8g", 0.2447, 0.5204, 0.25]], "relaxed_in": "r²SCAN+U (U = 1.7 eV on Mn and 1 eV on V)", "starting_structure": "a measured one from the Crystallography Open Database"}, "ground_state": {"method": "r²SCAN+U", "program": "dft", "energy_above_hull_meV_per_atom": 25, "band_gap_eV": 1.25, "magnetic_order": "antiferromagnetic"}, "run_times": {"this_property": ["HSE06 single point with band energies (28 atoms, 24 k-points, bands at 3 k-points, spin-polarised): 82 s on 16 vCPUs (AMD EPYC)."]}}